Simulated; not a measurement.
{"material": "amorphous SiO₂/largely crystalline HfO₂ with an oxide layer of 50% Ra and 50% Yb", "family": "dipole layers between amorphous silica and largely crystalline hafnia", "design": {"dopant": "Yb", "codopant": "Ra", "share": 50}, "added_cations_1e14_per_cm2": {"Ra": 3.63, "Yb": 3.63}, "method": "Learned potentials made this structure. NEP89 quenched the two films, and PET-MAD relaxed them, and then, with every mass set to 25 u, melted the middle of the stack at 5000 K, held it at 3200 K for 4.5 ps, cooled it to 1400 K in 9 ps and then to 100 K, and relaxed it. r²SCAN in VASP at 420 eV (PAW, Γ point, dipole correction) then relaxed it for up to 12 steps, towards 0.12 eV/Å. Atoms tagged 0 stayed where the potentials put them, and those tagged 2 moved as one body. A threshold shift is the vacuum step of a blank, which is the same stack with a layer of HfO₂, less this stack's. The learned potential is poor for open 4f shells, so it melted Lu in place of Yb, and only the DFT relaxation tells the two apart. There Yb is trivalent, with its 4f electrons held in the core, so their levels are left out of the gap. Our DFT code has no PAW file of Eu, Gd or Yb with 4f in the core, so VASP calculated these cells. The undoped ones are our DFT code's.", "check_against_measurements": "This method missed its check: for six elements, differences between mean shifts were 0.32 V off, where 0.25 was allowed and predicting no change gives 0.44. That supports a large change's direction, and not its size. The other quantities are unchecked. No measured shift was compared for Ra. No measured shift was compared for Yb.", "limits": "There is no silicon channel, gate metal or fixed charge, and the layer was put at the interface by hand. The potentials have no explicit long-range electrostatics. PET-MAD's energies favour large dipoles more than r²SCAN's do, so it probably exaggerates differences between layers. The slab's free faces can set its gap. The melt's height is fixed by an assumed volume for each oxide, which the added thickness mostly repeats.", "note": "This is one small glass. Its step scatters from glass to glass by 0.6 to 1.2 V, depending on the layer, so only the mean of many is a prediction. A state's shares are of its weight inside VASP's PAW spheres, and another division would give other shares.", "zero_of_the_shifts": "The blank only adds HfO₂ to HfO₂, which should shift nothing, yet its vacuum step lies 0.26 ± 0.05 V from that of the stack with no layer, for an unknown cause. So the zero of these shifts is unsure by about that much, and those from the blank were mostly more negative than the measured ones.", "threshold_shift_of_all_cells_V": {"mean": -0.791, "standard_error": 0.085, "cells": 128, "mean_from_the_stack_with_no_layer": -0.526}, "r2SCAN": {"vacuum_step_hafnia_less_silica_eV": -0.45, "slab_gap_eV": 3.74, "highest_filled_state_shares": {"Si": 0.0, "O": 0.92, "Hf": 0.05, "Ra": 0.01, "Yb": 0.02}, "lowest_empty_state_shares": {"Si": 0.0, "O": 0.18, "Hf": 0.81, "Ra": 0.0, "Yb": 0.0}, "threshold_shift_V": -1.525, "largest_force_left_eV_per_angstrom": 0.348, "dopants": {"Ra": {"effective_coordination_number": 6.33, "oxygen_bond_angstrom": 2.82, "share_of_its_oxygens_on_Si": 0.56, "share_of_its_oxygens_on_Hf": 0.68}, "Yb": {"effective_coordination_number": 4.91, "oxygen_bond_angstrom": 2.168, "share_of_its_oxygens_on_Si": 0.5, "share_of_its_oxygens_on_Hf": 0.56}}, "Si_O_Si_bridges": 40, "oxygens_on_one_Si": 15, "O_O_bonds": 0}, "structure_from_the_learned_potentials": {"cell_angstrom": [10.5, 10.5, 30.0], "elements": "Si Si O O O Si O Si Si O O Si O O Si O O O O O O Si O O Si Si Si Si O O O Si O O O O Si O Si O O O O O Si O O O Si O O Si O Si O O Si O O O Si O Si O O O O O Si O Si O O O O Hf O Hf O Hf O O Hf O Hf Hf O O Hf O O O Hf O Hf O Hf O O O Hf O Hf O Hf Hf O Hf O O O O O O O O O O O O Hf O O O O Hf Hf O O Hf O O O Hf Hf Hf O Hf O O Hf O O O O Ra Ra O O O Yb O Yb Yb O Ra O Yb Ra O O O", "tags": "011011000100011110110110101111011001110111111100100100111010000011000100212111112222122221121212211111221112212111212121221212121222212221112211111111111111111111", "positions_angstrom": [[5.265, 9.789, 6.422], [7.842, 5.388, 9.236], [6.404, 4.542, 15.765], [4.364, 3.748, 6.827], [8.709, 5.245, 10.599], [1.074, 5.641, 12.688], [2.082, 4.79, 7.477], [4.171, 7.804, 8.435], [0.012, 1.104, 7.149], [5.707, 0.111, 9.958], [4.382, 6.175, 8.155], [0.307, 8.926, 6.157], [2.952, 1.602, 7.632], [3.674, 1.306, 18.486], [8.256, 9.059, 11.165], [2.67, 5.625, 12.869], [9.234, 5.422, 16.043], [5.263, 8.869, 7.799], [9.594, 2.64, 10.8], [8.587, 0.141, 11.084], [6.665, 4.502, 8.947], [5.244, 9.291, 10.76], [1.779, 2.931, 9.374], [0.81, 10.486, 6.26], [3.82, 0.157, 17.272], [8.231, 9.89, 6.394], [10.275, 8.214, 13.139], [10.443, 6.316, 15.427], [6.977, 6.762, 14.826], [4.277, 9.878, 11.968], [0.596, 0.721, 8.647], [8.456, 1.714, 11.537], [3.506, 4.168, 14.95], [3.448, 6.298, 5.786], [4.139, 8.991, 5.496], [8.768, 8.488, 12.602], [3.453, 0.816, 11.668], [7.04, 2.215, 10.971], [2.056, 1.378, 8.965], [3.79, 1.068, 15.888], [9.093, 8.291, 10.012], [0.602, 7.134, 12.261], [6.666, 8.67, 11.256], [7.822, 4.504, 13.508], [9.963, 4.2, 10.519], [2.57, 1.151, 12.942], [1.498, 8.148, 5.366], [10.365, 4.466, 8.954], [3.831, 5.459, 14.009], [6.758, 9.815, 5.735], [2.825, 8.132, 7.577], [5.686, 1.722, 10.252], [8.307, 6.558, 8.246], [2.994, 7.885, 5.969], [4.332, 8.172, 10.009], [2.659, 0.58, 10.242], [6.648, 5.258, 14.257], [8.932, 0.849, 6.786], [0.609, 9.553, 13.096], [9.318, 9.075, 5.468], [3.603, 5.219, 7.047], [0.397, 2.699, 7.038], [4.455, 2.186, 7.433], [5.073, 0.924, 6.596], [4.536, 1.979, 11.376], [0.611, 4.595, 11.566], [5.297, 2.321, 8.832], [10.45, 8.149, 7.576], [1.056, 3.74, 8.147], [0.244, 5.407, 14.068], [9.045, 8.014, 8.405], [8.076, 9.159, 7.827], [2.104, 5.667, 24.574], [3.909, 9.305, 19.403], [9.1, 5.667, 24.571], [9.014, 8.928, 18.56], [5.274, 7.036, 20.281], [3.624, 5.806, 20.347], [0.054, 7.542, 19.047], [5.776, 8.54, 18.966], [9.093, 2.857, 24.63], [2.099, 0.416, 24.58], [0.351, 1.708, 24.208], [0.355, 0.455, 22.625], [2.4, 2.522, 15.354], [9.107, 9.546, 23.111], [9.105, 0.418, 24.582], [0.35, 3.181, 22.822], [3.852, 6.956, 24.206], [9.044, 1.543, 20.438], [2.925, 6.867, 18.596], [5.602, 8.106, 24.634], [7.012, 5.866, 20.429], [5.598, 0.416, 24.567], [1.994, 8.577, 19.137], [7.36, 0.449, 22.624], [2.103, 4.294, 23.103], [7.593, 7.622, 19.517], [3.903, 4.473, 18.69], [2.378, 1.688, 20.723], [7.268, 0.667, 20.593], [5.722, 9.742, 21.039], [9.097, 4.292, 23.105], [7.338, 5.703, 22.624], [10.406, 7.224, 21.031], [4.017, 0.461, 20.528], [2.23, 4.316, 20.752], [5.595, 4.296, 23.107], [2.104, 2.859, 24.631], [7.298, 10.071, 18.941], [2.102, 8.109, 24.632], [7.367, 4.962, 18.569], [1.932, 9.738, 20.927], [5.654, 1.708, 20.217], [7.356, 8.427, 22.822], [9.104, 5.646, 20.815], [5.597, 5.664, 24.585], [9.387, 9.188, 20.959], [3.84, 0.447, 22.619], [1.087, 0.819, 15.383], [5.603, 9.538, 23.103], [5.595, 2.857, 24.631], [1.894, 7.111, 20.815], [3.853, 8.423, 22.814], [0.353, 10.102, 18.836], [3.847, 1.707, 24.2], [2.552, 2.994, 19.174], [3.849, 3.171, 22.806], [5.531, 4.607, 21.0], [7.351, 6.956, 24.208], [0.355, 8.427, 22.812], [0.356, 5.704, 22.619], [7.345, 3.177, 22.812], [0.454, 0.795, 20.484], [0.355, 6.96, 24.202], [2.104, 9.545, 23.105], [3.856, 5.7, 22.622], [7.168, 6.192, 16.878], [8.991, 10.186, 16.941], [3.799, 6.688, 15.052], [7.348, 1.71, 24.202], [9.107, 8.107, 24.634], [2.03, 3.382, 17.082], [0.652, 2.259, 18.972], [9.034, 2.603, 16.547], [2.786, 9.084, 14.632], [7.323, 9.354, 15.213], [2.552, 9.621, 17.278], [5.28, 9.954, 17.253], [1.21, 6.342, 16.39], [9.281, 3.6, 14.684], [5.285, 5.273, 13.345], [0.464, 1.123, 13.362], [10.437, 1.109, 17.149], [8.857, 1.75, 13.116], [6.412, 2.588, 17.611], [8.428, 7.712, 17.059], [3.229, 5.665, 16.916], [10.092, 4.696, 18.506], [10.109, 7.769, 14.713], [5.57, 7.16, 17.465], [0.836, 3.02, 14.197]]}, "structure_after_r2SCAN": {"cell_angstrom": [10.5, 10.5, 30.0], "elements": "Si Si O O O Si O Si Si O O Si O O Si O O O O O O Si O O Si Si Si Si O O O Si O O O O Si O Si O O O O O Si O O O Si O O Si O Si O O Si O O O Si O Si O O O O O Si O Si O O O O Hf O Hf O Hf O O Hf O Hf Hf O O Hf O O O Hf O Hf O Hf O O O Hf O Hf O Hf Hf O Hf O O O O O O O O O O O O Hf O O O O Hf Hf O O Hf O O O Hf Hf Hf O Hf O O Hf O O O O Ra Ra O O O Yb O Yb Yb O Ra O Yb Ra O O O", "tags": "011011000100011110110110101111011001110111111100100100111010000011000100212111112222122221121212211111221112212111212121221212121222212221112211111111111111111111", "positions_angstrom": [[5.265, 9.789, 6.422], [7.851, 5.38, 9.234], [6.511, 4.455, 15.665], [4.364, 3.748, 6.827], [8.716, 5.242, 10.592], [1.133, 5.551, 12.643], [2.082, 4.79, 7.477], [4.171, 7.804, 8.435], [0.012, 1.104, 7.149], [5.693, 0.106, 9.932], [4.382, 6.175, 8.155], [0.307, 8.926, 6.157], [2.952, 1.602, 7.632], [3.74, 1.183, 18.471], [8.276, 9.026, 11.171], [2.732, 5.484, 12.766], [9.267, 5.367, 15.937], [5.263, 8.869, 7.799], [9.55, 2.613, 10.734], [8.576, 0.111, 11.071], [6.665, 4.502, 8.947], [5.257, 9.288, 10.754], [1.786, 2.932, 9.364], [0.81, 10.486, 6.26], [3.891, 0.056, 17.25], [8.231, 9.89, 6.394], [10.354, 8.149, 13.066], [10.506, 6.257, 15.383], [7.028, 6.711, 14.769], [4.298, 9.877, 11.963], [0.596, 0.721, 8.647], [8.454, 1.684, 11.528], [3.568, 3.99, 14.825], [3.448, 6.298, 5.786], [4.139, 8.991, 5.496], [8.821, 8.436, 12.584], [3.453, 0.804, 11.672], [7.029, 2.179, 10.982], [2.056, 1.378, 8.965], [3.811, 0.982, 15.876], [9.114, 8.285, 9.999], [0.636, 7.032, 12.188], [6.681, 8.648, 11.218], [7.901, 4.479, 13.407], [9.946, 4.171, 10.515], [2.573, 1.135, 12.945], [1.498, 8.148, 5.366], [10.365, 4.466, 8.954], [3.873, 5.321, 13.937], [6.758, 9.815, 5.735], [2.825, 8.132, 7.577], [5.678, 1.715, 10.254], [8.307, 6.558, 8.246], [2.994, 7.885, 5.969], [4.331, 8.17, 10.001], [2.657, 0.578, 10.238], [6.718, 5.215, 14.177], [8.932, 0.849, 6.786], [0.697, 9.483, 12.968], [9.318, 9.075, 5.468], [3.603, 5.219, 7.047], [0.397, 2.699, 7.038], [4.455, 2.186, 7.433], [5.073, 0.924, 6.596], [4.525, 1.974, 11.367], [0.616, 4.498, 11.548], [5.297, 2.321, 8.832], [10.45, 8.149, 7.576], [1.056, 3.74, 8.147], [0.352, 5.335, 14.045], [9.045, 8.014, 8.405], [8.076, 9.159, 7.827], [2.217, 5.493, 24.505], [4.015, 9.168, 19.372], [9.212, 5.493, 24.502], [9.132, 8.767, 18.527], [5.376, 6.884, 20.195], [3.752, 5.661, 20.282], [0.185, 7.396, 19.01], [5.877, 8.415, 18.909], [9.206, 2.683, 24.561], [2.211, 0.242, 24.511], [0.463, 1.534, 24.139], [0.467, 0.281, 22.556], [2.421, 2.406, 15.309], [9.219, 9.372, 23.042], [9.217, 0.244, 24.513], [0.463, 3.007, 22.753], [3.964, 6.782, 24.137], [9.157, 1.316, 20.46], [3.048, 6.73, 18.547], [5.714, 7.932, 24.564], [7.131, 5.73, 20.347], [5.71, 0.242, 24.498], [2.11, 8.435, 19.098], [7.472, 0.275, 22.555], [2.215, 4.12, 23.034], [7.677, 7.497, 19.489], [3.984, 4.318, 18.634], [2.492, 1.551, 20.698], [7.359, 0.496, 20.535], [5.83, 9.598, 20.986], [9.21, 4.118, 23.036], [7.45, 5.529, 22.555], [10.54, 7.038, 20.967], [4.123, 0.324, 20.481], [2.337, 4.187, 20.709], [5.707, 4.122, 23.038], [2.217, 2.684, 24.562], [7.416, 9.92, 18.889], [2.214, 7.935, 24.563], [7.422, 4.877, 18.492], [2.049, 9.591, 20.882], [5.755, 1.551, 20.175], [7.469, 8.253, 22.752], [9.216, 5.484, 20.738], [5.71, 5.49, 24.516], [9.496, 8.966, 20.923], [3.952, 0.273, 22.55], [1.125, 0.7, 15.353], [5.715, 9.364, 23.034], [5.707, 2.683, 24.562], [2.038, 6.974, 20.783], [3.965, 8.249, 22.745], [0.469, 9.957, 18.819], [3.959, 1.533, 24.131], [2.62, 2.858, 19.162], [3.961, 2.997, 22.737], [5.643, 4.483, 20.943], [7.464, 6.782, 24.139], [0.467, 8.253, 22.742], [0.469, 5.53, 22.55], [7.457, 3.003, 22.743], [0.577, 0.644, 20.444], [0.467, 6.786, 24.133], [2.216, 9.37, 23.036], [3.969, 5.526, 22.554], [7.25, 6.093, 16.809], [9.141, 10.026, 16.938], [3.751, 6.52, 15.006], [7.46, 1.536, 24.133], [9.219, 7.932, 24.565], [2.108, 3.281, 17.041], [0.739, 2.126, 18.963], [9.144, 2.511, 16.502], [2.829, 8.995, 14.62], [7.432, 9.264, 15.246], [2.65, 9.489, 17.258], [5.37, 9.892, 17.221], [1.228, 6.241, 16.4], [9.298, 3.539, 14.668], [5.341, 5.228, 13.277], [0.467, 1.028, 13.366], [10.504, 1.002, 17.142], [8.87, 1.711, 13.094], [6.35, 2.519, 17.572], [8.533, 7.577, 17.04], [3.213, 5.502, 16.871], [10.154, 4.547, 18.369], [10.255, 7.72, 14.652], [5.687, 7.102, 17.394], [0.832, 2.922, 14.2]]}, "run_times": ["melt and quench of 2 cells with the learned potential PET-MAD, 64 runs (162 atoms): 2,057 to 6,083 s each on 4 vCPUs (AMD EPYC, Intel Xeon).", "r²SCAN relaxation in VASP, 128 runs (162 atoms): 1,213 to 7,098 s each on 16 vCPUs (AMD EPYC, Intel Xeon).", "HSE06 single point in VASP, 4 runs (162 atoms): 1,849 to 2,240 s each on 16 vCPUs (AMD EPYC, Intel Xeon)."]}